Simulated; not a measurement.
{"formula": "Tl2BeBr4", "space_group": "P2_1/m", "property": "electric field gradients and quadrupole couplings", "method": {"name": "r²SCAN+rVV10", "program": "dft", "known_error": "In our tests on 74 crystals, 83 quadrupole couplings of various elements lay typically 10% from the measured ones, and within 25% four times in five, though small ones can be far off."}, "notes": ["The gradients are for atoms at rest. Vzz is the tensor's principal value of largest size. A coupling is the size of eQVzz/h, for the isotope's tabulated quadrupole moment Q (Stone, IAEA, INDC(NDS)-0833, 2021). A site's number counts its element's sites in the structure's order.", "Spin–orbit coupling is left out, which can move the gradients at and beside Tl. In our tests it moved some heavy elements' by next to nothing, and Bi's in Bi₂Se₃ by over half.", "We haven't compared a gradient at Tl1 and Tl2 with measurement, so the known error doesn't cover it.", "The remaining notes are on the crystal's structure and ground state.", "Without spin–orbit coupling, the gap in r²SCAN+rVV10 of a halide of Tl or Pb is typically about 10% too narrow.", "With spin–orbit coupling a gap in r²SCAN+rVV10 is usually too narrow, so it needn't be nearer the real one than the gap without."], "values": {"sites": {"Tl1": {"Vzz_1e21_V_per_m2": -1.48, "asymmetry": 0.76}, "Tl2": {"Vzz_1e21_V_per_m2": 7.22, "asymmetry": 0.74}, "Be": {"Vzz_1e21_V_per_m2": 0.073, "asymmetry": 0.29, "isotope": "9Be", "quadrupole_coupling_size_MHz": 0.093, "highest_NQR_line_MHz": 0.047}, "Br1": {"Vzz_1e21_V_per_m2": 16.7, "asymmetry": 0.31, "Vzz_axis": "along c (towards a neighbouring Be)", "isotope": "79Br", "quadrupole_coupling_size_MHz": 124, "highest_NQR_line_MHz": 63.1}, "Br2": {"Vzz_1e21_V_per_m2": 12.8, "asymmetry": 0.37, "Vzz_axis": "towards a neighbouring Be", "isotope": "79Br", "quadrupole_coupling_size_MHz": 95.5, "highest_NQR_line_MHz": 48.8}, "Br3": {"Vzz_1e21_V_per_m2": 13.3, "asymmetry": 0.31, "Vzz_axis": "towards a neighbouring Be", "isotope": "79Br", "quadrupole_coupling_size_MHz": 99.0, "highest_NQR_line_MHz": 50.3}}}, "structure": {"cell": {"a": 6.607, "b": 7.066, "c": 9.165, "beta": 99.95}, "sites": [["Tl", "2e", 0.1298, 0.25, 0.3926], ["Tl", "2e", 0.6743, 0.25, 0.9737], ["Be", "2e", 0.1592, 0.25, 0.782], ["Br", "2e", 0.1775, 0.25, 0.0259], ["Br", "2e", 0.8449, 0.25, 0.662], ["Br", "4f", 0.3167, 0.0017, 0.7158]], "relaxed_in": "r²SCAN+rVV10", "starting_structure": "a calculated one from the Alexandria database"}, "ground_state": {"method": "r²SCAN+rVV10", "program": "dft", "energy_above_hull_meV_per_atom": 9, "magnetic_order": "none"}, "notes_on_the_results": {"notes": ["By Löwdin's projections, Br1's p orbital along the axis of Vzz holds 1.64 electrons, and the two across it 1.83 each on average; Br2's p orbital along the axis of Vzz holds 1.67 electrons, and the two across it 1.81 each on average; Br3's p orbital along the axis of Vzz holds 1.67 electrons, and the two across it 1.81 each on average. These counts move charge from anions to cations, so they compare only between sites with like neighbours, and to about 0.03 electron. In our tests an imbalance of under 0.2 electron followed the gradient poorly.", "The remaining notes are on the crystal's structure and ground state.", "The crystal lies 9 meV per atom above another structure of this formula, one built by analogy with a form of Tl₂ZnI₄, in space group P2_1/m too but with its atoms arranged differently."]}, "run_times": {"this_property": ["r²SCAN+rVV10 single point with electric field gradients (14 atoms, 90 k-points): 15 s on 16 vCPUs (Intel Xeon).", "r²SCAN+rVV10 single point (14 atoms, 90 k-points): 14 s on 16 vCPUs (Intel Xeon).", "Together these used 7.7 vCPU-minutes."]}}